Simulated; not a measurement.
{"formula": "Ce2NBr3", "space_group": "I4_1/a", "property": "Bader charges", "method": {"name": "r²SCAN+U (U = 1 eV on Ce), with Bader's analysis of the density", "program": "our DFT code", "known_error": "In our tests on over 100 crystals, our DFT code's and VASP's mean charges of an element differed by 0.01 e in the median, and by about 0.3 e at most, in perchlorates, where our DFT code's match a calculation with all the electrons."}, "notes": ["A Bader charge is not an oxidation state: in a salt it's usually smaller, and in an alloy it also counts how the atoms share the space.", "Our own script averages the atoms' charges, and gives any maximum of the density on a bond between two like atoms of a non-metal or metalloid to those atoms.", "The remaining notes are on the crystal's structure and ground state.", "In our tests on UO₂, CeO₂ and CeF₃, the gap in r²SCAN+U was about 1 to 3 eV too narrow (against the measured gaps in Chen and Kaltsoyannis, J. Phys. Chem. C 126, 11426, 2022; Lukens et al., Chemical Science, 2023; and Itoh et al., Journal of Luminescence, 2009).", "r²SCAN+U can choose the wrong magnetic order, or give one to a crystal that really has none."], "caution": "The crystal's structure or ground state is in some doubt; see the notes after the results.", "structure": {"origin_choice": 2, "cell": {"a": 14.768, "c": 12.096}, "sites": [["Ce", "16f", 0.129, 0.0257, 0.2475], ["Ce", "16f", 0.1596, 0.4184, 0.449], ["N", "16f", 0.2211, 0.4937, 0.5989], ["Br", "16f", 0.0171, 0.0758, 0.6048], ["Br", "16f", 0.0418, 0.378, 0.8901], ["Br", "16f", 0.0804, 0.404, 0.1938]], "relaxed_in": "r²SCAN+U (U = 1 eV on Ce)", "starting_structure": "a measured one from the Crystallography Open Database"}, "values": {"mean_charges_e": {"Ce": 1.93, "N": -1.66, "Br": -0.73}, "mean_basin_volumes_Å3": {"Ce": 20.9, "N": 16.0, "Br": 35.5}}, "ground_state": {"method": "r²SCAN+U", "program": "our DFT code", "energy_above_hull_meV_per_atom": 0, "magnetic_order": "antiferromagnetic", "kind_of_order_is_decided_in_this_method": false}, "notes_on_the_results": {"notes": ["The remaining notes are on the crystal's structure and ground state.", "Learned potentials relaxed some other structures of this formula and put them higher, and DFT didn't calculate them, so one may still be lower.", "The magnetic order is undecided, since the lowest states are too close to rank with confidence."]}, "run_times": {"this_property": ["Our DFT code, r²SCAN+U single point with Bader charges (48 atoms, 3×3×3 k-mesh, spin-polarised): 7.1 min on 16 vCPUs (AMD EPYC)."]}}